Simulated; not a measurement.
{"formula": "BaGa2Sn4", "space_group": "Cmmm", "property": "plasma frequency and Fermi velocity", "method": {"name": "r²SCAN", "program": "The DFT code and BoltzTraP2 26.3.1", "known_error": "In our tests on 28 metals, its plasma frequencies missed the measured ones by 13% in the median and were mostly too high, most of all in the magnets Fe and FeSn, at 1.7 and 2.6 times the measured."}, "notes": ["BoltzTraP2 interpolated the bands from 3359 irreducible k-points. The sums over the Fermi surface are at 300 K, without spin–orbit coupling. The plasma frequency is Drude's, unscreened. All electrons are taken to have one mean free path λ, which isn't calculated. Correlations that make electrons heavier are left out.", "The remaining notes are on the crystal's structure and ground state.", "r²SCAN puts grey tin, the reference for Sn, about 0.1 eV per atom too far below white tin, the metal (against the real difference in Mehl et al., arXiv:2010.07168). So a metal's formation energy can be about 0.1 eV too high for each Sn atom, as our fit to measured intermetallics also finds, with a wide scatter. That changes its energy above the hull only where elemental Sn is a competing phase."], "caution": "The crystal's structure or ground state is in some doubt; see the notes after the results.", "structure": {"cell": {"a": 5.487, "b": 13.034, "c": 5.427}, "sites": [["Ba", "2a", 0, 0, 0], ["Ga", "4j", 0, 0.4, 0.5], ["Sn", "4i", 0, 0.297, 0], ["Sn", "4j", 0, 0.1761, 0.5]], "relaxed_in": "r²SCAN", "starting_structure": "a calculated one from the Alexandria database"}, "values": {"plasma_frequency_eV": 5.94, "rms_fermi_velocity_1e5_m_per_s": 9.16, "resistivity_times_mean_free_path_1e-16_ohm_m2": 13.7, "lowest_plasma_frequency_eV": 3.67, "highest_plasma_frequency_eV": 6.92, "resistivity_times_mean_free_path_along_best_axis_1e-16_ohm_m2": 10.5, "resistivity_times_mean_free_path_along_worst_axis_1e-16_ohm_m2": 30.6}, "ground_state": {"method": "r²SCAN", "program": "dft", "energy_above_hull_meV_per_atom": 136, "magnetic_order": "none"}, "notes_on_the_results": {"notes": ["The plasma frequency is 6.92 eV along a, 6.67 along c and 3.67 along b, with a root mean square of 5.94. On their own k-mesh, these sums have 0.45 states per eV and atom at the Fermi level.", "The resistivity times λ is 10.5 × 10⁻¹⁶ Ω m² along c, 10.9 along a and 30.6 along b, with a harmonic mean of 13.7.", "The remaining notes are on the crystal's structure and ground state.", "The crystal's relaxation moved far from the starting structure."]}, "run_times": {"this_property": ["r²SCAN single point with band energies (7 atoms, 216 k-points, bands at 80 k-points): 19 s on 4 vCPUs (AMD EPYC).", "r²SCAN single point with band energies, 9 runs (7 atoms, 216 k-points): from 7 s (bands at 192 k-points) to 31 s (bands at 1,679 k-points) on 16 vCPUs (AMD EPYC), summing to 2.3 min.", "BoltzTraP2, band interpolation and Boltzmann transport, 4 runs (7 atoms, 6 bands): from 14 s (192 irreducible k-points) to 23 s (1,283 irreducible k-points) on 4 vCPUs (Intel Xeon), summing to 71 s.", "BoltzTraP2, band interpolation and Boltzmann transport (7 atoms, 6 bands, 3,359 irreducible k-points): 44 s on 32 vCPUs (Intel Xeon).", "Together these used 67 vCPU-minutes."]}}